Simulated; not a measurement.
{"formula": "Sc2Co7", "space_group": "C2/m", "property": "orbital make-up of the electronic states", "method": {"name": "r²SCAN, with Löwdin's projections of the states", "program": "our DFT code", "known_error": "In our tests on 61 crystals, our DFT code and VASP agreed within 0.05 eV on a centre and 1 point on a share nine times in ten, but another choice of orbitals often changes a share by 10 to 60% of itself, and typically moves a centre by 0.1 eV, or by 0.3 for an early metal's d and 0.7 for a metal's p."}, "notes": ["Our DFT code projects the states on free atoms' orbitals, made orthogonal by Löwdin's method, and our own script averages over energy, so counts and shares are approximate.", "A shell's centre is the mean energy of the middle 80% of its filled states, over all its element's atoms, and its marks are the means around their 10% and 90% points. Its count includes its share of the bonds, so a formally empty shell has one too.", "Energies are from the Fermi level, and states are counted down to −12 eV, or −17 for Sc 3d. A shell may have gaps between its marks, so its centre is a mean and needn't be a level. Weight in a distant band can pull a mark far out, and the centre too.", "Densities of states are of both spins, and are converged to about 5%, except beside narrow peaks and in dips. Those at the Fermi level are averaged over about 0.1 eV, so beside a steep edge they take in its tail.", "The rest of the states lies in shells that aren't named, such as most elements' outer s, or in no orbital, as between the atoms. Most metals' empty p shells aren't projected on, so their neighbours' counts and shares take in part of that weight.", "The d shell of Sc is wide enough to take in part of the neighbours' states, so its weight in the filled states and at the Fermi level can be too high.", "The remaining notes are on the crystal's structure and ground state.", "r²SCAN puts the magnetic metals Cr, Fe and Co too low in energy beside many of their compounds, so one that has been made can seem unstable, most of all where that element is among its competing phases.", "r²SCAN can give a metal moments that are too large, or that the real one lacks, and can choose the wrong order."], "caution": "The crystal's structure or ground state is in some doubt; see the notes after the results.", "values": {"filled_shells": {"Sc 3d": {"electrons_per_atom": 2.0, "centre_eV": -2.39, "lower_mark_eV": -4.8, "upper_mark_eV": -0.4}, "Co 3d": {"electrons_per_atom": 7.8, "centre_eV": -2.75, "lower_mark_eV": -4.5, "upper_mark_eV": -1.0}}, "states_at_the_fermi_level_per_eV_per_atom": 0.9, "mean_states_per_eV_per_atom_in_ranges_from_the_fermi_level": {"−1.5 to 0 eV": 0.85, "−0.3 to 0 eV": 0.96, "0 to 0.3 eV": 1.02, "0 to 1.5 eV": 1.1}, "shares_at_the_fermi_level_percent": {"Co 3d": 73, "Sc 3d": 13, "the rest": 13}, "states_at_the_fermi_level_per_eV_per_atom_of_its_element": {"Sc 3d": 0.55, "Co 3d": 0.85}}, "structure": {"cell": {"a": 4.686, "b": 8.212, "c": 6.232, "beta": 103.68}, "sites": [["Sc", "4i", 0.404, 0, 0.7345], ["Co", "2a", 0, 0, 0], ["Co", "4e", 0.25, 0.25, 0], ["Co", "8j", 0.1193, 0.1694, 0.3464]], "relaxed_in": "r²SCAN", "starting_structure": "a calculated one, made by putting other elements into a structure from the Materials Project or the Crystallography Open Database and relaxing it with the learned potential PET-OMat"}, "ground_state": {"method": "r²SCAN", "program": "our DFT code", "energy_above_hull_meV_per_atom": 42, "magnetic_order": "ferromagnetic"}, "notes_on_the_results": {"notes": ["Within 1.5 eV of the Fermi level the density of states, per eV and atom and averaged over about 0.1 eV, is highest (1.34) at −1.45 eV. Within 1.5 eV of the Fermi level it is lowest (0.41) at −0.80 eV.", "The remaining notes are on the crystal's structure and ground state.", "The search of magnetic orders also led to another form, with space group Fmmm and 13.02 Å³ per atom, which is 16 meV per atom lower.", "Another structure of this formula, one built by analogy with a form of Sc₂Ni₇, in space group P6_3/mmc, lies 17 meV per atom below the crystal."]}, "run_times": {"this_property": ["Our DFT code, r²SCAN single point with density of states (9 atoms, 486 k-points, 3,179-point k-mesh for the density of states, spin-polarised): 2.3 min on 16 vCPUs (AMD EPYC)."]}}